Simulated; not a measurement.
{"formula": "Rb8Pt3O8", "space_group": "C2/m", "property": "relaxed structure and formation energy", "method": {"name": "r²SCAN+rVV10", "program": "dft"}, "notes": ["The values with spin–orbit coupling rest on a further run, with no atom moved and the spins started along c. All the others leave it out.", "The hull is built from a list of measured and predicted phases of these elements, in the same method. Most of those were relaxed by a learned potential and then loosely by DFT, which in a few left the potential's cell as it was.", "In our tests the cohesive energies of 22 transition metals missed by 0.4 eV per atom on average, and a compound carries its elements' errors in proportion.", "A label such as Rb1 counts that element's sites, in the structure's order.", "The formation energy is relative to bcc Rb, fcc Pt and O₂ molecules.", "Our list of phases has no other structure of this formula, so none was compared.", "Its gap is called direct or indirect in the zone of the magnetic cell, which is twice as large as the crystal's primitive cell and folds its bands.", "Its band edges weren't searched for again with spin–orbit coupling, so its gap with that may be too wide. Its two gaps alone don't show whether spin–orbit coupling has inverted the bands.", "Without a U, the gap in r²SCAN+rVV10 of a compound with moments on an open d shell can be several times too narrow.", "With spin–orbit coupling a gap in r²SCAN+rVV10 is usually too narrow, unless the bands are inverted, so it needn't be nearer the real one than the gap without.", "The magnetic orders were compared without spin–orbit coupling, which is strong on Pt, and can change which is lowest.", "r²SCAN+rVV10 can choose the wrong magnetic order, or give one to a crystal that really has none."], "values": {"formation_energy_eV_per_atom": -1.135, "energy_above_hull_meV_per_atom": 79, "cohesive_energy_eV_per_atom": 3.65, "band_gap_eV": 0.51, "gap_is_direct": true, "least_direct_gap_eV": 0.51, "density_g_per_cm3": 5.22, "volume_Å3_per_atom": 23.38, "magnetic_order": "antiferromagnetic", "kind_of_order_is_decided_in_this_method": true, "net_moment_μB_per_formula_unit": 0.0, "formation_energy_with_spin_orbit_eV_per_atom": -1.135, "band_gap_with_spin_orbit_eV": 0.28, "dimensions_of_bonding": 3, "is_polar": false, "nearest_neighbours_Å": {"Pt–O": 1.84, "Rb–O": 2.74}, "neighbours": {"Rb1": "5 O (4 at 2.81 to 2.87 and 1 at 3.53 Å) and 2 Pt at 3.52 Å", "Rb2": "5 O at 2.74 to 2.92 Å", "Rb3": "5 O (4 at 2.78 to 2.92 and 1 at 3.39 Å) and 1 Pt at 3.39 Å", "Rb4": "5 O at 2.79 to 3.20 Å", "Pt1": "2 O at 1.84 Å (180° apart)", "Pt2": "3 O (2 at 1.90 and 1 at 1.91 Å) [distorted PtO₃ trigonal plane]", "O1 and O2": "1 Pt at 1.84 to 1.91 Å and 5 Rb (4 at 2.74 to 2.92 and 1 at 3.39 to 3.53 Å)", "O3 and O4": "1 Pt at 1.90 Å and 5 Rb at 2.78 to 3.20 Å"}, "shortest_distances_of_other_pairs_Å": {"Rb–Pt": 3.37, "Rb–Rb": 3.52}, "lowest_mixture_of_other_formulas": [{"formula": "Rb3PtO3", "space_group": "P2_1/c", "share_of_atoms": 0.737, "formation_energy_eV_per_atom": -1.231, "structure_is_by_analogy": true}, {"formula": "Rb2PtO2", "space_group": "I4/mmm", "share_of_atoms": 0.263, "formation_energy_eV_per_atom": -1.17, "structure_is_by_analogy": true}], "energy_above_that_mixture_meV_per_atom": 79}, "structure": {"cell": {"a": 19.984, "b": 5.709, "c": 8.04, "beta": 104.36}, "sites": [["Rb", "4i", 0.1067, 0, 0.4541], ["Rb", "4i", 0.1706, 0, 0.9556], ["Rb", "4i", 0.3005, 0, 0.729], ["Rb", "4i", 0.4764, 0, 0.251], ["Pt", "2a", 0, 0, 0], ["Pt", "4i", 0.317, 0, 0.3192], ["O", "4i", 0.023, 0, 0.7921], ["O", "4i", 0.2201, 0, 0.3052], ["O", "4i", 0.3138, 0, 0.0811], ["O", "4i", 0.3963, 0, 0.5073]], "relaxed_in": "r²SCAN+rVV10", "before_relaxation": {"source": "a calculated one from the Alexandria database", "space_group": "C2/m", "cell": {"a": 20.727, "b": 5.803, "c": 8.395, "beta": 106.24}, "sites": [["Rb", "4i", 0.1089, 0, 0.4389], ["Rb", "4i", 0.17, 0, 0.9539], ["Rb", "4i", 0.3019, 0, 0.7305], ["Rb", "4i", 0.4745, 0, 0.253], ["Pt", "2a", 0, 0, 0], ["Pt", "4i", 0.3163, 0, 0.318], ["O", "4i", 0.0215, 0, 0.7974], ["O", "4i", 0.2211, 0, 0.2992], ["O", "4i", 0.3146, 0, 0.0875], ["O", "4i", 0.3937, 0, 0.5086]]}}, "notes_on_the_results": {"notes": ["DFT reaches this structure both by itself and after a learned potential has taken the relaxation's first steps. No distortion of lower symmetry was looked for, except any that an order of spins or orbitals brings, so the crystal may be unstable against one."], "on_the_method": {"known_error": "On compounds with a large volume per atom in our tests, it missed measured formation enthalpies by 0.06 eV per atom and volumes by 1.7% on average. Its competing phases and elements may have used any of our builds. Put on one zero, their energies agreed within 0.13 meV per atom in nine of ten, but about one magnetic run in fifty ended in another state."}}, "run_times": {"relaxation_and_ground_state": ["The learned potential PET-MAD, first guess at the structure, which DFT may not use (19 atoms): 15 s on 4 vCPUs (AMD EPYC).", "r²SCAN+rVV10 single point, 24 runs (spin-polarised): from 8 s (19 atoms, 24 k-points) to 92 s (38 atoms, 60 k-points) on 16 vCPUs (Intel Xeon), summing to 11 min.", "r²SCAN+rVV10 single point (19 atoms, 36 k-points, light settings): 21 s on 4 vCPUs (Intel Xeon).", "r²SCAN+rVV10 relaxation, 2 runs (19 atoms, spin-polarised): 27 s (24 k-points, 8 steps) and 2.0 min (100 k-points, 11 steps) on 16 vCPUs (Intel Xeon).", "r²SCAN+rVV10 single point with band energies, 3 runs (38 atoms, spin-polarised): from 41 s (18 k-points, bands at 11 k-points) to 3.2 min (60 k-points, bands at 41 k-points) on 16 vCPUs (Intel Xeon), summing to 6.0 min.", "r²SCAN+rVV10+SOC single point with band energies (38 atoms, 18 k-points, bands at 11 k-points): 2.7 min on 16 vCPUs (Intel Xeon).", "Together these used 6.0 vCPU-hours."]}}